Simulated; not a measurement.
{"formula": "La3AuAl3Sn2", "space_group": "P-62m", "property": "optical response and colour of a metal", "method": {"name": "r²SCAN", "program": "dft", "known_error": "In our tests on 21 metals, its reflectance near 633 nm missed the measured one by 4 percentage points in the median, but by 19 to 28 in copper, TiN and AuAl₂, and in an earlier test by 38 in VN."}, "notes": ["The spectrum is that of independent particles, without local fields or spin–orbit coupling. The free electrons' damping isn't calculated, but taken as 0.1 eV. The transitions between bands are smeared by 0.1 eV, and their lifetimes, which would smooth peaks and dips, are left out.", "A reflectance is a flat surface's at normal incidence, and the colour is that of its mirror reflection in daylight. They and ε are means over polarisations. The film is free-standing and has that mean ε, and the sunlight is AM1.5G. The sphere is far smaller than the wavelength, and a value for a range is a mean over photon energy.", "r²SCAN misplaces the f levels of La, so the transitions from or to them are unreliable.", "The lowest plasmon is taken as the first energy at which ε₁ rises through zero with an ε₂ under 2, or under 5 if that zero is sharp. The strongest peak of energy loss can lie far higher. Over 8 eV ε₁ often grazes zero, so the plasmon can be many eV wide, and another zero could have counted. Its energy hasn't been tested against measurement."], "values": {"unscreened_plasma_energy_of_free_electrons_eV": 2.89, "least_unscreened_plasma_energy_over_polarisations_eV": 2.38, "polarisation_of_plasmon_and_onset": "across c", "lowest_plasmon_eV": 13.02, "interband_onset_eV": null, "reflectance_percent": {"450 nm": 55, "550 nm": 54, "633 nm": 58, "650 nm": 57}, "permittivity_at_633_nm": {"ε1": -0.53, "ε2": 27}, "interband_ε2": {"0.5 eV": 29, "0.75 eV": 21, "1 eV": 36, "1.25 eV": 35, "1.5 eV": 30, "2 eV": 25, "3 eV": 17, "5 eV": 6.3}, "plasmonic_quality_−ε1/ε2_at_633_nm": 0.02, "colour_CIELAB": {"L*": 79, "a*": 2, "b*": 0, "C*": 2}, "sunlight_absorbed_by_an_opaque_piece_percent": 43, "daylight_through_a_10_nm_film_percent": 20, "width_of_hyperbolic_range_eV": 0.0, "absorption_of_a_small_sphere_in_water_um2_per_um3": {"400 to 700 nm": 13, "700 to 1350 nm": 3.9}, "mean_interband_ε2_from_800_to_2500_nm": 29}, "structure": {"cell": {"a": 7.634, "c": 4.55}, "sites": [["La", "3f", 0.4, 0, 0], ["Au", "1a", 0, 0, 0], ["Al", "3g", 0.783, 0, 0.5], ["Sn", "2d", "1/3", "2/3", 0.5]], "relaxed_in": "r²SCAN", "starting_structure": "a calculated one from the Alexandria database"}, "ground_state": {"method": "r²SCAN", "program": "dft", "energy_above_hull_meV_per_atom": 113, "magnetic_order": "none"}, "notes_on_the_results": {"notes": ["The free electrons' plasma energy is 2.89 eV (3.1 across c and 2.4 along c). The plasmon is given for light polarised across c, where the crystal conducts best. That polarisation's ε₁ first rises through zero at 0.61 eV, but with an ε₂ of 30 that is too damped to count as a plasmon. The lowest zero that is sharp, or has little loss, is the plasmon at 13.02 eV.", "Up to 8 eV, the mean ε₂ of the transitions between bands has a local peak of 37 at 1.1 eV. For light polarised across c, the ε₂ of the transitions between bands is already over 1 at 0.3 eV, the lowest energy that is looked at, so no onset is given. A clear window, in which it stays under 1 just above the plasmon, is looked for only where the plasmon lies under 5 eV.", "At 633 nm, by axis, ε is −2.3 + 32i across c and 3.1 + 17i along c. Depending on the polarisation, it reflects 62% across c and 49% along c, a contrast of 13 points.", "The absorption of a small sphere of it in water has no strong, clear peak between 0.5 and 5 eV, but rises to 87 μm² per μm³ by 5 eV. The sphere's plasmon needs ε₁ near −3.5 and a small ε₂.", "From 1.93 eV to 2.97 eV, ε₁ is negative for one polarisation and positive for another, and that is the widest of several such stretches. But to count as hyperbolic it has to be larger in size than ε₂ in both, and no such range is 0.05 eV wide. Within that stretch it comes nearest at 2.73 eV, where ε is −5.0 + 19i across c and 4.8 + 18i along c."]}, "run_times": {"this_property": ["r²SCAN single point with independent-particle optics (9 atoms, 360 k-points, 146 bands, k·p interpolation between the k-points): 1.9 min on 4 vCPUs (AMD EPYC)."]}}